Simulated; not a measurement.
{"formula": "Sr2MgWO6", "space_group": "I4/m", "property": "Seebeck coefficient against doping and temperature", "of": {"carriers": "holes"}, "method": {"name": "Boltzmann equation at a constant relaxation time, on r²SCAN's bands with spin–orbit coupling", "program": "The DFT code and BoltzTraP2 26.3.1"}, "notes": ["BoltzTraP2 interpolated the bands from 204 k-points that symmetry leaves distinct, and misses further points near the edges by about 1 meV.", "Each mass is that of one parabolic band with as many holes and the same conductivity or Seebeck coefficient.", "The values without an axis are for grains of all orientations side by side.", "While one sign of carrier conducts, the coefficient depends on how the relaxation time changes with energy, and not on its length. The second set of values has scattering in proportion to the density of states, which in doped crystals missed measurements by more, nearly always falling short, and sometimes had the wrong sign.", "Doping only moves the Fermi level in the static crystal's bands, which is crude at 10²¹ per cm³. Phonon drag and polarons are left out, and whether the crystal can be so doped or so heated isn't calculated.", "The remaining notes are on the crystal's structure and ground state.", "In a wide-gap oxide of Ti, V, Nb, Ta, Mo or W, the gap in r²SCAN is typically 0 to 15% below the measured edge of absorption, by our tests."], "caution": "Some of these results are doubtful; see the notes after them.", "structure": {"cell": {"a": 5.57, "c": 7.971}, "sites": [["Sr", "4d", 0, 0.5, 0.25], ["Mg", "2a", 0, 0, 0], ["W", "2b", 0, 0, 0.5], ["O", "4e", 0, 0, 0.259], ["O", "8h", 0.2238, 0.2946, 0]], "relaxed_in": "r²SCAN", "starting_structure": "a calculated one from the Materials Project"}, "values": {"net_doping_per_cm3": [1e+18, 1e+19, 1e+20, 1e+21], "seebeck_coefficient_microvolt_per_K": {"300 K": [743, 545, 347, 156], "600 K": [813, 615, 417, 221], "900 K": [851, 653, 454, 257]}, "seebeck_coefficient_with_scattering_by_density_of_states_microvolt_per_K": {"300 K": [715, 517, 320, 130], "600 K": [781, 583, 385, 189], "900 K": [819, 621, 422, 225]}, "seebeck_coefficient_by_axis_microvolt_per_K": {"a": {"300 K": [747, 549, 351, 162], "600 K": [823, 625, 427, 231], "900 K": [861, 662, 464, 267]}, "c": {"300 K": [740, 542, 344, 150], "600 K": [804, 605, 407, 210], "900 K": [841, 643, 445, 247]}}, "conductivity_over_relaxation_time_1e18_per_ohm_m_s": {"300 K": [0.013, 0.13, 1.3, 12], "600 K": [0.011, 0.11, 1.1, 11], "900 K": [0.01, 0.1, 1.0, 9.7]}, "conductivity_over_relaxation_time_by_axis_1e18_per_ohm_m_s": {"a": {"300 K": [0.0087, 0.087, 0.87, 8.6], "600 K": [0.0083, 0.083, 0.83, 8.2], "900 K": [0.0076, 0.076, 0.76, 7.5]}, "c": {"300 K": [0.021, 0.21, 2.1, 20], "600 K": [0.018, 0.18, 1.8, 17], "900 K": [0.015, 0.15, 1.5, 14]}}, "fermi_level_below_the_valence_band_top_eV": {"300 K": [-0.17, -0.11, -0.04, 0.03], "600 K": [-0.38, -0.26, -0.14, -0.01], "900 K": [-0.61, -0.43, -0.25, -0.06]}, "conductivity_mass_in_electron_masses": {"300 K": [2.2, 2.2, 2.2, 2.3], "600 K": [2.5, 2.5, 2.5, 2.5], "900 K": [2.8, 2.8, 2.8, 2.9]}, "seebeck_mass_in_electron_masses": {"300 K": [6.9, 6.9, 6.9, 6.4], "600 K": [5.9, 5.9, 5.9, 5.7], "900 K": [5.3, 5.3, 5.3, 5.2]}, "highest_power_factor_over_relaxation_time_1e10_W_per_m_K2_s": {"300 K": 30, "600 K": 54, "900 K": 64}, "doping_at_that_power_factor_per_cm3": {"300 K": 9e+20, "600 K": 1e+21, "900 K": 1e+21}, "seebeck_coefficient_at_that_power_factor_microvolt_per_K": {"300 K": 162, "600 K": 221, "900 K": 257}, "gap_of_these_bands_eV": 3.43}, "ground_state": {"method": "r²SCAN", "program": "dft", "energy_above_hull_meV_per_atom": 0, "magnetic_order": "none"}, "notes_on_the_results": {"notes": ["The bands have a gap of 3.43 eV, against a gap of 3.45 eV without spin–orbit coupling.", "Within 0.3 eV of their top, the valence bands have maxima at Γ (one valley, shared by 2 bands), at the zone-boundary point k = (0, 0, 1) (one valley, 0.07 eV lower) and at a point near k = (0.01, 0, 0.28) (2 valleys, 0.19 eV lower). Here k is in the reciprocal axes of the conventional cell. Valleys with a barrier of under 15 meV between them count as one.", "The highest power factor is sought among the dopings of 10¹⁷ to 10²¹ per cm³ that give the coefficient the carriers' own sign, and leave the Fermi level within 0.5 eV of the gap. At 600 and 900 K it is still rising at one of those limits."], "on_the_method": {"known_error": "In our only tests with gaps over 1 eV in r²SCAN, on three oxides and TiCoSb, whose gaps reach 2.2 eV, it fell short of all 14 measured coefficients, typically by a third."}}, "run_times": {"this_property": ["r²SCAN+SOC single point with band energies, 2 runs (10 atoms, 4×4×4 k-mesh): 11 s (bands at 48 k-points) and 22 s (bands at 184 k-points) on 16 vCPUs (AMD EPYC).", "BoltzTraP2, band interpolation and Boltzmann transport (10 atoms, 12 bands, 204 irreducible k-points): 7 s on 4 vCPUs (AMD EPYC).", "BoltzTraP2, band interpolation and search for valleys (10 atoms, 12 bands, 204 irreducible k-points): 3 s on 4 vCPUs (AMD EPYC).", "Together these used 9.5 vCPU-minutes."]}}